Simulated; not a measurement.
{"formula": "SrCaPd2In4", "space_group": "Amm2", "property": "plasma frequency and Fermi velocity", "method": {"name": "r²SCAN", "program": "The DFT code and BoltzTraP2 26.3.1", "known_error": "In our tests on 28 metals, its plasma frequencies missed the measured ones by 13% in the median and were mostly too high, most of all in the magnets Fe and FeSn, at 1.7 and 2.6 times the measured."}, "notes": ["BoltzTraP2 interpolated the bands from 1400 irreducible k-points. The sums over the Fermi surface are at 300 K, without spin–orbit coupling. The plasma frequency is Drude's, unscreened. All electrons are taken to have one mean free path λ, which isn't calculated. Correlations that make electrons heavier are left out."], "values": {"plasma_frequency_eV": 4.27, "rms_fermi_velocity_1e5_m_per_s": 6.64, "resistivity_times_mean_free_path_1e-16_ohm_m2": 19.3, "lowest_plasma_frequency_eV": 3.79, "highest_plasma_frequency_eV": 4.56, "resistivity_times_mean_free_path_along_best_axis_1e-16_ohm_m2": 17.5, "resistivity_times_mean_free_path_along_worst_axis_1e-16_ohm_m2": 23.9}, "structure": {"cell": {"a": 7.868, "b": 4.522, "c": 10.635}, "sites": [["Sr", "2a", 0, 0, 0], ["Ca", "2b", 0.5, 0, 0.1268], ["Pd", "2a", 0, 0, 0.2815], ["Pd", "2b", 0.5, 0, 0.8465], ["In", "4c", 0.2006, 0, 0.7111], ["In", "4c", 0.3078, 0, 0.4138]], "relaxed_in": "r²SCAN", "starting_structure": "a calculated one from the Open Quantum Materials Database"}, "ground_state": {"method": "r²SCAN", "program": "dft", "energy_above_hull_meV_per_atom": 4, "magnetic_order": "none"}, "notes_on_the_results": {"notes": ["The plasma frequency is 4.56 eV along a, 4.40 along b and 3.79 along c, with a root mean square of 4.27. On their own k-mesh, these sums have 0.37 states per eV and atom at the Fermi level.", "The resistivity times λ is 17.5 × 10⁻¹⁶ Ω m² along a, 17.7 along b and 23.9 along c, with a harmonic mean of 19.3."]}, "run_times": {"this_property": ["r²SCAN single point with band energies (8 atoms, 240 k-points, bands at 75 k-points): 33 s on 4 vCPUs (AMD EPYC).", "r²SCAN single point with band energies, 6 runs (8 atoms, 240 k-points): from 17 s (bands at 480 k-points) to 42 s (bands at 1,400 k-points) on 16 vCPUs (AMD EPYC), summing to 2.8 min.", "BoltzTraP2, band interpolation and Boltzmann transport, 4 runs (8 atoms, 5 bands): from 5 s (75 irreducible k-points) to 12 s (1,400 irreducible k-points) on 4 vCPUs (AMD EPYC), summing to 31 s.", "Together these used 48 vCPU-minutes."]}}